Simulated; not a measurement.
{"formula": "NaLi2AsI6", "space_group": "R3", "property": "relaxed structure and formation energy", "method": {"name": "r²SCAN+rVV10", "program": "our DFT code"}, "notes": ["The values with spin–orbit coupling rest on a further run, with no atom moved. All the others leave it out. In our tests on six compounds, our DFT code and VASP differed by 0.01 eV per atom on average in the coupling's effect on the formation energy.", "The hull is built from a list of measured and predicted phases of these elements, in the same method. Most of those were relaxed by a learned potential and then loosely by DFT, which in a few left the potential's cell as it was.", "A label such as Li1 counts that element's sites, in the structure's order.", "The formation energy is relative to bcc Na, bcc Li, grey As and solid I₂.", "Our list of phases has no other structure of this formula, so none was compared.", "The gap of a halide in r²SCAN+rVV10 is typically 25 to 35% too narrow, by our tests.", "With spin–orbit coupling a gap in r²SCAN+rVV10 is usually too narrow, so it needn't be nearer the real one than the gap without."], "structure": {"cell": {"a": 7.408, "c": 20.535}, "sites": [["Na", "3a", 0, 0, 0], ["Li", "3a", 0, 0, 0.1804], ["Li", "3a", 0, 0, 0.6951], ["As", "3a", 0, 0, 0.5111], ["I", "9b", 0.0085, 0.3355, 0.0994], ["I", "9b", 0.0392, 0.6923, 0.2606]], "relaxed_in": "r²SCAN+rVV10", "before_relaxation": {"source": "a calculated one from the Alexandria database", "space_group": "R3", "cell": {"a": 7.549, "c": 20.768}, "sites": [["Na", "3a", 0, 0, 0], ["Li", "3a", 0, 0, 0.182], ["Li", "3a", 0, 0, 0.6981], ["As", "3a", 0, 0, 0.513], ["I", "9b", 0.0088, 0.3339, 0.1028], ["I", "9b", 0.0471, 0.6968, 0.2629]]}}, "values": {"formation_energy_eV_per_atom": -0.879, "energy_above_hull_meV_per_atom": 40, "cohesive_energy_eV_per_atom": 2.5, "band_gap_eV": 2.6, "gap_is_direct": true, "least_direct_gap_eV": 2.6, "density_g_per_cm3": 4.46, "volume_Å3_per_atom": 32.53, "magnetic_order": "none", "formation_energy_with_spin_orbit_eV_per_atom": -0.867, "band_gap_with_spin_orbit_eV": 2.3, "least_direct_gap_with_spin_orbit_eV": 2.3, "dimensions_of_bonding": 3, "is_polar": true, "nearest_neighbours_Å": {"As–I": 2.84, "Li–I": 2.92, "Na–I": 3.1}, "neighbours": {"Na": "6 I (3 at 3.10 and 3 at 3.19 Å) [NaI₆ octahedron, angles 83 to 99°]", "Li1": "6 I (3 at 2.94 and 3 at 2.97 Å) [LiI₆ octahedron, angles 84 to 93°]", "Li2": "6 I (3 at 2.92 and 3 at 3.08 Å) [LiI₆ octahedron, angles 80 to 97°]", "As": "6 I (3 at 2.84 and 3 at 2.91 Å) [AsI₆ octahedron]", "I1": "1 As at 2.91 Å, 2 Li at 2.92 and 2.97 Å and 1 Na at 3.19 Å", "I2": "1 As at 2.84 Å, 2 Li at 2.94 and 3.08 Å and 1 Na at 3.10 Å"}, "shortest_distances_of_other_pairs_Å": {"Na–Li": 3.7}, "lowest_mixture_of_other_formulas": [{"formula": "AsI3", "space_group": "R-3", "share_of_atoms": 0.4, "formation_energy_eV_per_atom": -0.198, "structure_is_from": "the Materials Project"}, {"formula": "LiI", "space_group": "Fm-3m", "share_of_atoms": 0.4, "formation_energy_eV_per_atom": -1.365, "structure_is_from": "the Materials Project"}, {"formula": "NaI", "space_group": "Fm-3m", "share_of_atoms": 0.2, "formation_energy_eV_per_atom": -1.472, "structure_is_from": "the Materials Project"}], "energy_above_that_mixture_meV_per_atom": 40}, "notes_on_the_results": {"notes": ["DFT reaches this structure both by itself and after a learned potential has taken the relaxation's first steps. No distortion of lower symmetry was looked for, except any that an order of spins or orbitals brings, so the crystal may be unstable against one.", "Through its 6 I, Na shares a face with 1 Li, edges with 3 Li, and corners with 3 Li and 6 As. Through its 6 I, Li1 shares a face with 1 Na, edges with 3 As, and corners with 3 Na and 6 Li (Li–I–Li 128 to 140°). Through its 6 I, Li2 shares a face with 1 As, edges with 3 Na, and corners with 6 Li (Li–I–Li 128 to 140°) and 3 As. Through its 6 I, As shares a face with 1 Li, edges with 3 Li, and corners with 6 Na and 3 Li.", "No moments survive from a start with parallel spins.", "The band gap is direct, at a point near k = (0.3, −0.14, 0.16). Here k is in the reciprocal axes of the conventional cell."], "on_the_method": {"known_error": "On compounds with a large volume per atom in our tests, it missed measured formation enthalpies by 0.06 eV per atom and volumes by 1.7% on average. Its competing phases and elements may have used any of our builds. Put on one zero, their energies agreed within 0.13 meV per atom in nine of ten, but about one magnetic run in fifty ended in another state."}}, "run_times": {"relaxation_and_ground_state": ["The learned potential PET-MAD, first guess at the structure, which DFT may not use (10 atoms): 9 s on 4 vCPUs (AMD EPYC).", "Our DFT code, r²SCAN+rVV10 single point, 4 runs (10 atoms): from 14 s (25 k-points) to 22 s (5×5×5 k-mesh) on 4 vCPUs (Intel Xeon), summing to 72 s.", "Our DFT code, r²SCAN+rVV10 relaxation, 2 runs (10 atoms): 31 s (25 k-points, 6 steps) and 42 s (3×3×3 k-mesh, 8 steps) on 4 vCPUs (Intel Xeon).", "Our DFT code, r²SCAN+rVV10 single point with band energies (10 atoms, 3×3×3 k-mesh, bands at 52 k-points): 11 s on 16 vCPUs (Intel Xeon).", "Our DFT code, r²SCAN+rVV10 single point with band energies, 2 runs (10 atoms, 3×3×3 k-mesh): 24 s (bands at 30 k-points) and 40 s (bands at 38 k-points) on 4 vCPUs (Intel Xeon).", "Our DFT code, r²SCAN+rVV10+SOC single point with band energies, 2 runs (10 atoms, 25 k-points): 7 s (bands at 10 k-points) and 9 s (with a search for the band edges over many further k-points) on 16 vCPUs (AMD EPYC).", "Together these used 22 vCPU-minutes."]}}